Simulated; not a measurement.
{"film": "amorphous Ga₂O₃", "defect": "an oxygen vacancy", "method": "Plane-wave PAW DFT in VASP 6.6.1, with the potentials In_d, Ga_d_GW, Zn, O and H, at 450 eV, in a periodic amorphous cell of about 72 metal atoms, made self-consistent at the one k-point (¼, ¼, ¼). Each run begins with a rough one in PBEsol, which in a charged cell gives a BRMIX warning, as it starts from neutral atoms. Every run is a single point at a structure that r²SCAN relaxed in our DFT code, in a cell that a learned potential had quenched. A defect's structure is a minimum from a search about one site. It needn't be the lowest there, nor its charge the stable one. The cell has one defect for about 100 O, and a uniform background cancels any charge. Its O are matched to the perfect film's by the least movement, which also names any vacant site, and a distance from the defect is from the nearest of that site and its H. The O K edge is the absorption of X-rays by one O's 1s electron, in the dipole approximation, as the mean of three polarisations. The cell is made self-consistent, without spin, with a whole 1s electron or half of one taken from that O and from the cell, in the meta-GGA r²SCAN or LAK. With that density held, the empty levels are found at four special k-points. A line's energy is its level, plus the cost in total energy of the whole hole in the same functional, plus one constant for each method, which puts crystalline ZnO's highest peak at 537.6 eV, the median of seven published spectra, which span 1.1 eV. Lines are Gaussians, 1 eV wide at half height, and there are no vibrations or excitations of a second electron. Everything is for 528 to 548 eV. The edge is where the cross-section first reaches 0.25 Mb, the mean energy is weighted by it, and a peak is a maximum that stands out by 3% of the highest. An initial-state shift is the depth of r²SCAN's 1s level with no hole, less the mean in the perfect cell. For that, the levels of the half of the atoms that lie furthest from the defect are aligned with the perfect cell's. The O is the hydroxyl's, or at a vacancy the one within 4 Å whose level the vacancy changes most, up or down. It's compared with the O at the same site of the perfect film. A film's spectrum would be the mean over all its O. In, Ga and Zn count as bonded to O within 2.65, 2.35 and 2.5 Å, and to H within 2.45, 2.2 and 2.25, and H to O within 1.3.", "film's_making": "The film is modelled by 8 cubic, periodic and stoichiometric cells of 180 atoms, with no surface and no hydrogen of their own. A learned potential cooled each from a melt, at 10 K/ps from 1,900 to 700 K, at no pressure. r²SCAN relaxed the cells to zero pressure, though a cube keeps a shear stress of about 1 GPa, and aged them: it put a vacancy (neutral, and +2) or a proton at each O, or a hydride beside each metal atom, relaxed, undid that and relaxed again, and kept any form that was over 0.04 eV lower with no O–O or metal–metal bond. A wider search can still find lower ones. A sputtered or ALD film isn't made so, and its structure may differ.", "known_errors": "At three sites in r²SCAN with a whole hole, a 3×3×3 mesh in place of the four k-points changed the cross-section by 1% on average, and moved the edge and peaks by at most 0.1 eV, though a faint peak can come or go. No larger cell was tried, and no second code has repeated a spectrum.", "lab_check": "Six measured peaks of crystalline β-Ga₂O₃, In₂O₃ and Mg(OH)₂ were compared with our nearest ones. On the scale that we had fixed beforehand, from the highest peaks of ZnO and MgO, r²SCAN's with a whole hole were 1.0 eV off on average, or 30% of the peaks' spacing, which misses our bar of 15%. That matched different peaks of MgO, so after seeing the spectra we set the scale here on ZnO alone. On it the miss is 0.5 eV (15%) with a whole hole in either functional, which is no fresh test. Half a hole does as well on the oxides, but gives no separate first peak in the hydroxide. The heights weren't checked, and we found no measured spectrum of a film like these or of a defect.", "series": "O K edges: oxygen vacancies in amorphous Ga₂O₃", "cell": {"name": "cell 5, site 165", "atoms_with_no_defect": "Ga72 O108", "side_Å": 12.87, "film's_density_g/cm³": 5.26}, "charge": "0", "metals_about_the_vacant_site_in_the_perfect_film": "Ga3", "atoms_within_4_Å_of_the_defect_or_described_below,_by_their_numbers_in_this_cell,_xyz_in_Å": "the vacant site: 0.00 0.00 0.00; Ga 20: -1.67 0.02 0.10; Ga 4: 0.49 -0.93 1.30; Ga 41: 0.91 -0.47 -1.87; O 106: -1.39 1.85 -0.19; O 119: 2.36 0.26 -0.97; O 108: -0.16 -1.99 -1.76; O 93: -0.68 0.57 2.66; O 143: 2.30 -0.51 1.59; O 126: 0.10 1.03 -2.67; O 80: -2.23 -1.78 0.41; O 168: 0.86 -2.74 0.52; O 130: -2.55 -0.25 -1.66; Ga 22: -0.54 2.54 -1.65; Ga 27: -0.91 -3.07 -0.26; Ga 2: 3.01 1.02 0.68; O 75: -3.19 0.81 1.05; O 142: 0.26 -1.98 3.04; O 160: 0.84 3.42 -0.90; O 115: 2.20 2.50 1.48; Ga 42: -0.11 2.24 3.10; Ga 59: -2.86 2.63 0.75", "O": "atom 93", "is": "the most changed O within 4 Å", "neighbours_(and_how_many_O_each_metal_has)": "Ga at 1.82 Å (4 O), Ga at 1.84 Å (5 O), Ga at 2.34 Å (4 O)", "from_the_defect_Å": 2.8, "in_the_perfect_film": "Ga at 1.84 Å (4 O), Ga at 1.86 Å (5 O), Ga at 2.04 Å (5 O)", "moved_from_there_Å": 0.27, "initial-state_shift_in_r²SCAN_eV": -0.52, "of_which_the_change_from_the_perfect_film_eV": -0.47, "absorption_in_the_perfect_film": {"cross-section_in_Mb_at_every_0.5_eV_from_528_eV": {"r²SCAN, whole hole": "0.00 0.00 0.00 0.00 0.00 0.00 0.00 0.02 0.07 0.19 0.38 0.66 1.13 1.41 1.24 0.97 0.74 0.61 0.62 0.74 0.81 0.74 0.70 0.66 0.68 0.71 0.68 0.58 0.45 0.42 0.39 0.37 0.36 0.31 0.31 0.34 0.34 0.32 0.31 0.34 0.39", "r²SCAN, half a hole": "0.00 0.00 0.00 0.00 0.00 0.00 0.01 0.03 0.08 0.16 0.26 0.44 0.73 1.09 1.35 1.32 1.04 0.80 0.76 0.84 0.86 0.82 0.78 0.83 0.92 0.94 0.89 0.71 0.63 0.61 0.56 0.51 0.43 0.39 0.40 0.40 0.38 0.35 0.37 0.42 0.44", "LAK, whole hole": "0.00 0.00 0.00 0.00 0.00 0.00 0.00 0.03 0.09 0.21 0.39 0.66 1.14 1.38 1.20 0.94 0.70 0.60 0.64 0.72 0.75 0.70 0.67 0.61 0.63 0.67 0.65 0.56 0.45 0.43 0.41 0.38 0.36 0.31 0.31 0.33 0.33 0.31 0.30 0.34 0.38"}, "peaks_in_eV_(and_Mb)": {"r²SCAN, whole hole": "534.5 (1.41), 537.9 (0.81), 540.5 (0.71)", "r²SCAN, half a hole": "535.2 (1.38), 537.8 (0.87), 540.6 (0.94)", "LAK, whole hole": "534.5 (1.38), 537.9 (0.75), 540.5 (0.67)"}, "edge_eV": {"r²SCAN, whole hole": 532.68, "r²SCAN, half a hole": 532.96, "LAK, whole hole": 532.62}, "mean_energy_eV": {"r²SCAN, whole hole": 538.75, "r²SCAN, half a hole": 539.21, "LAK, whole hole": 538.73}}, "absorption_with_the_defect": {"cross-section_in_Mb_at_every_0.5_eV_from_528_eV": {"r²SCAN, whole hole": "0.00 0.00 0.00 0.00 0.00 0.01 0.04 0.12 0.24 0.40 0.68 1.00 1.16 1.05 0.86 0.71 0.67 0.76 0.93 0.97 0.76 0.61 0.56 0.60 0.65 0.60 0.45 0.34 0.33 0.33 0.34 0.33 0.30 0.29 0.28 0.28 0.28 0.27 0.31 0.36 0.40", "r²SCAN, half a hole": "0.00 0.00 0.00 0.00 0.01 0.03 0.08 0.13 0.21 0.36 0.55 0.73 0.94 1.08 1.05 0.93 0.86 0.96 1.18 1.13 0.87 0.70 0.69 0.82 0.90 0.79 0.57 0.49 0.48 0.47 0.44 0.40 0.36 0.34 0.33 0.32 0.30 0.32 0.37 0.41 0.41", "LAK, whole hole": "0.00 0.00 0.00 0.00 0.00 0.01 0.05 0.14 0.25 0.41 0.68 1.02 1.15 1.02 0.82 0.67 0.66 0.76 0.88 0.91 0.74 0.59 0.52 0.56 0.61 0.57 0.45 0.34 0.33 0.34 0.34 0.32 0.30 0.28 0.27 0.26 0.27 0.27 0.30 0.35 0.40"}, "peaks_in_eV_(and_Mb)": {"r²SCAN, whole hole": "534.0 (1.16), 537.3 (0.99), 540.0 (0.65)", "r²SCAN, half a hole": "534.6 (1.08), 537.2 (1.21), 540.0 (0.90)", "LAK, whole hole": "533.9 (1.15), 537.3 (0.93), 540.0 (0.61)"}, "edge_eV": {"r²SCAN, whole hole": 532.05, "r²SCAN, half a hole": 532.17, "LAK, whole hole": 532.0}, "mean_energy_eV": {"r²SCAN, whole hole": 538.27, "r²SCAN, half a hole": 538.61, "LAK, whole hole": 538.23}}, "change_from_the_perfect_film_eV": {"edge": {"r²SCAN, whole hole": -0.63, "r²SCAN, half a hole": -0.78, "LAK, whole hole": -0.62}, "mean energy": {"r²SCAN, whole hole": -0.48, "r²SCAN, half a hole": -0.6, "LAK, whole hole": -0.49}}, "run_times": ["r²SCAN ground state, with core levels and field gradients, in VASP, 2 runs (179 to 180 atoms): 764 to 782 s each on 16 vCPUs (AMD EPYC).", "r²SCAN single point with a core hole, and its absorption at that density, in VASP, 2 runs (179 to 180 atoms): 1,508 to 2,029 s each on 16 vCPUs (AMD EPYC, Intel Xeon).", "r²SCAN single point with half a core hole, and its absorption at that density, in VASP, 2 runs (179 to 180 atoms): 1,480 to 3,791 s each on 16 vCPUs (AMD EPYC, Intel Xeon).", "LAK single point with a core hole, and its absorption at that density, in VASP, 2 runs (179 to 180 atoms): 1,665 to 1,871 s each on 16 vCPUs (AMD EPYC, Intel Xeon).", "LAK ground state, with core levels and field gradients, in VASP, 2 runs (179 to 180 atoms): 521 to 895 s each on 16 vCPUs (AMD EPYC)."]}